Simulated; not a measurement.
{"property": "migration barrier of a dopant or an impurity", "host": "Ir", "host_structure": "fcc", "guest": "Ge", "defect": "Ge on a site of Ir, paired with a vacancy of Ir", "definition": "The highest point of the lowest path that was found on which the guest can travel without end in at least one direction, counted from the defect's lowest form (a form is a relaxed local minimum). As for diffusion in equilibrium, the path needn't pass through that form, though a guest that starts there has to get out of it first. Only paths on which the vacancy stays within 3.9 Å of the guest's site count, so the path has any way that the vacancy needs round the guest as well as their exchange. It leaves out the energy to form the vacancy.", "method": "Plane-wave PAW DFT in our DFT code, on the host's r²SCAN lattice, with the supercell fixed and all atoms free. Forms were relaxed from many starts and joined by climbing-image elastic bands, in r²SCAN at 420 eV, in 108 sites with 2×2×2 k-points. In all it took 7 relaxations and 8 bands in r²SCAN. r²SCAN's barrier is from single points on the deciding structures, at 520 eV with 4×4×4 k-points. It has no spin polarisation. There is no zero-point, thermal, spin–orbit or added dispersion term.", "known_errors": "r²SCAN missed 10 measured activation energies of solutes in Cu and Al by 0.23 eV on average (at worst 0.56 too low). No other host was checked. The search can miss a lower form or path. A second one, with other random starts and twice the effort, moved 3 of 97 barriers by over 0.1 eV. VASP, on the same structures, came within 0.02 eV of 18 r²SCAN barriers of closed-shell defects in hosts with a gap, on average, and 0.11 at worst.", "migration_barrier_eV": {"r2SCAN": 2.17}, "r2SCAN_barrier_is_for_travel": "in all three dimensions", "highest_hop_in_which_the_guest_moves": {"top_over_the_lowest_form_eV": {"r2SCAN": 0.11}, "top_over_its_own_lower_end_in_r2SCAN_as_relaxed_eV": 0.19}, "diffusion_by_thermal_vacancies": {"about": "The activation energy is the formation energy, less the binding (positive if they attract), plus the migration barrier, all in r²SCAN.", "r2SCAN_vacancy_formation_eV": 1.58, "r2SCAN_binding_of_the_lowest_pair_eV": 0.35, "r2SCAN_activation_energy_eV": 3.4}, "directions": {"about": "These are r²SCAN's as relaxed, and those by extent count from form A. Directions and planes are in the conventional cell, and stand for their equivalents, which together may span more dimensions than one path does. All but the lowest had a lighter search, and so are upper bounds.", "r2SCAN_barriers_by_extent_of_travel_eV": {"in all three dimensions": 2.3}}, "path": {"about": "Structures and energies here are r²SCAN's as relaxed, before the final single points, and energies count from form A. A letter stands for all of a form's copies by symmetry, and a hop may be taken either way. Up to five of the lowest forms are listed, with those on the path. Other atoms than those named may lie well off their sites.", "forms": {"A": {"r2SCAN_energy_eV": 0.0, "is": "Ge on a site of Ir, with a site of Ir empty 2.7 Å from its own. Nearest to the guest are 11 Ir at 2.60 to 2.96 Å."}, "B": {"r2SCAN_energy_eV": 0.49, "is": "Ge on a site of Ir, with a site of Ir empty 3.8 Å from its own. Nearest to the guest are 12 Ir at 2.71 to 2.75 Å."}}, "hops": [{"hop": 1, "between": ["A", "A"], "largest_moves": "Ir by 2.7 Å", "r2SCAN_energies_along_it_eV": [0.0, 0.38, 1.67, 2.3, 1.87, 1.02, 0.38, 0.0], "is_the_highest": true}, {"hop": 2, "between": ["A", "A"], "largest_moves": "Ge by 2.2 Å", "r2SCAN_energies_along_it_eV": [0.0, 0.12, 0.19, 0.18, 0.09, 0.0]}], "a_sequence_of_hops_that_repeats": [1, 2], "at_the_highest_saddle": "Nearest to the guest are 11 Ir at 2.34 to 2.92 Å."}, "r2SCAN_as_relaxed_by_sites_in_the_supercell_eV": {"108": 2.3}, "structures": {"about": "The cells are the host's r²SCAN ones. The atoms are those within 4.5 Å of the guest, in Å from it, as r²SCAN relaxed them. The saddle needn't lie beside the lowest form.", "space_group": "Fm-3m (225)", "conventional_cell_ang": [[3.844, 0.0, 0.0], [0.0, 3.844, 0.0], [0.0, 0.0, 3.844]], "supercell_ang": [[0.0, 0.0, 11.533], [11.533, 0.0, 0.0], [0.0, 11.533, 0.0]], "lowest_form": ["Ge 0.00 0.00 0.00", "Ir -0.17 1.74 -1.92", "Ir 1.74 -0.17 -1.92", "Ir 1.74 -0.17 1.92", "Ir -0.17 1.74 1.92", "Ir -2.10 1.74 0.00", "Ir 1.75 -2.10 0.00", "Ir -2.11 -0.19 -1.92", "Ir -0.19 -2.11 -1.92", "Ir -2.11 -0.19 1.92", "Ir -0.19 -2.11 1.92", "Ir -2.09 -2.10 0.00", "Ir -0.16 3.63 0.00", "Ir 3.63 -0.16 0.00", "Ir -0.19 -0.19 -3.83", "Ir -0.19 -0.19 3.83", "Ir -4.02 -0.19 0.00", "Ir -0.19 -4.02 0.00", "Ir 1.74 3.64 -1.89", "Ir 3.64 1.74 -1.89", "Ir 1.74 3.64 1.90", "Ir 3.64 1.74 1.90"], "highest_saddle": ["Ge 0.00 0.00 0.00", "Ir 0.84 2.02 -0.84", "Ir 0.08 -1.65 1.88", "Ir -1.88 -1.65 -0.08", "Ir 2.03 -1.63 -0.08", "Ir 0.08 -1.63 -2.03", "Ir -1.85 0.31 1.85", "Ir 2.02 0.33 1.83", "Ir -1.83 0.33 -2.02", "Ir 0.10 2.26 1.80", "Ir -1.80 2.26 -0.10", "Ir 2.06 0.23 -2.06", "Ir 0.08 -3.55 -0.08", "Ir 0.08 0.32 3.75", "Ir -3.76 0.32 -0.08", "Ir 3.91 0.31 -0.07", "Ir 0.07 0.31 -3.91", "Ir 0.05 4.26 -0.05", "Ir -1.85 -3.54 1.85", "Ir 2.00 -3.55 1.85", "Ir -1.85 -3.55 -2.00", "Ir -1.85 -1.62 3.77", "Ir -3.77 -1.62 1.85"]}, "warnings_in_any_run_including_those_set_aside": {"cutoff_below_recommended": "The cutoff of 420 eV is below the recommended 500 eV."}, "run_times": ["a stretch of the search, which is many r²SCAN relaxations and elastic bands, in our DFT code, 2 runs (107 atoms): 735 to 6,135 s each on 16 vCPUs (AMD EPYC).", "r²SCAN single point, at the higher cutoff and on the finer mesh, in our DFT code, 3 runs (107 atoms): 333 to 374 s each on 16 vCPUs (AMD EPYC).", "r²SCAN relaxation and single point of a cell without the pair, in our DFT code, 3 runs (107 to 108 atoms): 424 to 623 s each on 16 vCPUs (AMD EPYC)."]}